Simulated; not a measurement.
{"formula": "Rb4LiAg3F12", "space_group": "Im-3m", "property": "refractive index and optical absorption", "method": {"name": "r²SCAN by independent particles, moved to HSE06's gap, without excitons, local fields, phonons or spin–orbit coupling", "program": "dft", "known_error": "We have no test on magnets, and in our tests on 54 other crystals with direct gaps over 1.2 eV, it missed the refractive index measured below the gap by 3% on average."}, "notes": ["The onsets share the error of HSE06's gap. We have no test on such magnets, and in our tests on 44 magnetic insulators of 3d metals HSE06 missed the measured gap by 0.7 eV on average.", "The remaining notes are on the crystal's structure and ground state.", "r²SCAN can choose the wrong magnetic order, or give one to a crystal that really has none."], "caution": "Some of these results are doubtful; see the notes after them.", "structure": {"cell": {"a": 8.584}, "sites": [["Rb", "8c", 0.25, 0.25, 0.25], ["Li", "2a", 0, 0, 0], ["Ag", "6b", 0, 0.5, 0.5], ["F", "12d", 0.25, 0, 0.5], ["F", "12e", 0.254, 0, 0]], "relaxed_in": "r²SCAN", "starting_structure": "a guess, made by putting other elements into another crystal's structure, and relaxing or resizing it with learned potentials"}, "values": {"refractive_index_at_long_wavelengths": 2.73, "electronic_permittivity": 7.48, "refractive_index_at_589_nm": 1.22, "abbe_number": null, "onset_of_direct_absorption_at_1_per_μm_eV": 1.24, "onset_above_band_gap_eV": 0.16, "onset_of_direct_absorption_at_10_per_μm_eV": 1.35, "direct_absorption_at_589_nm_per_μm": 58, "efficiency_of_an_ideal_solar_cell_0.5_μm_thick_by_direct_absorption_percent": 28.0}, "ground_state": {"method": "r²SCAN", "program": "dft", "energy_above_hull_meV_per_atom": 1, "magnetic_order": "antiferromagnetic"}, "notes_on_the_results": {"notes": ["Every transition is moved up by 0.87 eV, which makes the least direct gap 1.10 eV, as in HSE06. That is also its band gap, to within 0.02 eV. The calculated cell, of 40 atoms, is nearly 8 copies of a smaller one, whose bands it folds together, so the least direct gap here may be an indirect gap of that smaller cell.", "The transition across r²SCAN's least direct gap is forbidden or nearly so: its Kane energy 2|p|²/m is under 0.01 eV. The first transition at that point whose mean Kane energy is 1 eV or more lies 0.86 eV higher.", "The polarisations' onsets lie close together: their spread, from where one reaches 1 per μm to where all do, is 0.06 eV.", "Up to 8 eV, the mean ε₂, smoothed by 0.1 eV, has peaks of 20 at 1.5 eV, 1.6 at 4.2 eV, 1.5 at 4.7 eV and 0.20 at 6.6 eV.", "Light of 589 nm lies above the direct gap, so the index there is the real part of a complex one, which we haven't tested and which can change fast with the wavelength. The mean index doesn't rise from 656 nm to 486, where it is 2.29 and 0.48, so it has no Abbe number.", "The mean indices, the absorption, its onsets and the efficiency are from n and k averaged over the three principal polarisations, whose permittivities are the eigenvalues of the complex tensor. The electronic permittivity is the mean of those eigenvalues in the static limit, and so needn't be the mean index squared. At 589 nm the three polarisations have indices of 0.71, 0.71 and 2.25, and coefficients 4πk/λ of 45, 45 and 85 per μm. Where the polarisations differ much, a real film or powder can be far from their mean, depending on its grains' size and orientation. For the first and second polarisations, ε₁ is negative, and a flat face would reflect 61% of the light, so the coefficient says how fast light dies away inside the crystal, and not how much of a beam is absorbed. Strong transitions at lower photon energies push at least one polarisation's ε₁ near or below zero there. Local fields and those transitions' lifetimes would move and weaken that resonance, so the values at this wavelength are only rough.", "Sunlight (AM1.5G) offers 44.5 mA/cm² above the band gap of 1.08 eV, of which a film 500 nm thick on a mirror, with no reflection at its front, absorbs 38.5. With only the radiative loss of a perfect absorber with that gap, a film's efficiency would be 28.0%. That is as uncertain as the absorption near the edge.", "The shift exceeds the gap that it corrects, so the strength of the absorption near the edge is uncertain. Where that absorption is strong, the index is uncertain too, even at long wavelengths. In a magnet one shift for all transitions is crude, and those within an ion's own shell, which colour many such crystals, are missing. Its magnetic order, with its orbitals, has less symmetry than the given structure, and so adds to any difference between polarisations. Domains, or warmth, would average that part out.", "The order of its spins splits polarisations that the given structure makes alike, so the spread of the onsets is unsure, and the birefringence may owe something to that order.", "The remaining notes are on the crystal's structure and ground state.", "In its magnetic order, a distortion strains the crystal by up to 2.7% and shifts atoms by up to 0.07 Å, which is averaged out in the structure that is given.", "Without a U, the gap in r²SCAN of a compound with moments on an open d shell can be several times too narrow."]}, "run_times": {"this_property": ["HSE06 single point with band energies (40 atoms, 3×3×3 k-mesh, bands at 7 k-points, spin-polarised): 77 s on 32 vCPUs (Intel Xeon).", "r²SCAN single point with independent-particle optics (40 atoms, 128 k-points, 310 bands, k·p interpolation between the k-points, spin-polarised): 2.2 min on 16 vCPUs (Intel Xeon).", "r²SCAN single point with independent-particle optics (40 atoms, 128 k-points, 1 k-point for the optics, 47 empty bands, spin-polarised): 86 s on 16 vCPUs (Intel Xeon).", "Together these used 1.7 vCPU-hours."]}}